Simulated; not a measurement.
{"step": "Ni(tmeda)Cl* → Ni(tmeda)* + Cl*", "abbreviations": {"tmeda": "tetramethylethylenediamine, C6H16N2"}, "face": "Ni₂Al₃(10-11)", "about": "Part of a network of reactions for the thermal atomic layer deposition of Ni2Al3 on itself. The slab was cut from the crystal at rev-vdW-DF2's lattice (a = 4.023, c = 4.895 Å), and is 8.5 Å thick, with its lowest 56% of atoms held and Al outermost. In rev-vdW-DF2 it had the lowest surface energy of 27 endings of 9 low-index faces that aren't polar, each in its smallest cell, at chemical potentials midway between those of the film's equilibria with its two neighbouring solids. In rev-vdW-DF2's tests of this slab with Cl, CO and an adatom, a finer k-mesh than the energies' moved an energy of adsorption by up to 0.01 eV (0.9%), a wider cell (where the site was the same) by 0.01 eV (0.9%), and more held layers by 0.04 eV (2.9%), where the percentages are of those energies' mean size.", "method": "Plane-wave PAW DFT in our DFT code. rev-vdW-DF2 made the structures and vibrations, from starts that learned potentials proposed, and r²SCAN+rVV10, optB88-vdW and RPBE are single points on those structures. optB88-vdW is close kin to rev-vdW-DF2, so their agreement shows little, and RPBE has no dispersion, so it binds large fragments too weakly. A star marks what is adsorbed. Each fragment is alone in its cell on a clean face, where a film that grows is crowded and rough. Energies are electronic, with no zero-point energy unless they say so. The slab is Al96Ni48, with its lowest 80 atoms held, in a cell of 1.93 nm² by 30 Å, with a dipole correction. Its k-mesh is 2×2 shifted for structures and 3×3 for energies, which are extrapolated from a Gaussian smearing of 0.2 eV. Each energy had a search for lower electronic states. rev-vdW-DF2's also tested for a magnet, and the other methods have spin only where it found one. Wavenumbers are with the slab held still, so by the reduced mass the stretch of a bond to one of its atoms is too low, by up to about half where that atom is much the lighter. Reactants and products are each at their lowest found, and apart, from runs that aren't among those timed here. Atoms count as bonded within 1.22 times the sum of their covalent radii plus 0.1 Å, and hollows of different stacking aren't told apart.", "search": "The learned potential PET-MAD began 18 scans and 40 guesses with the bonds half made, and refined the lowest, which it also tried at 24 other places. Another learned potential climbed from 32 copies of the lowest tops. A second search began from a low pose of Ni(tmeda)Cl* that DFT had relaxed. DFT tried 3 of the lowest paths, and a lower one may exist. Moves between sites and conformers are taken to be faster than the step. One calculator jumped between all these structures, which is the likely cause of any warning on its trajectory's energy.", "known_errors": ["Against 15 barriers of small molecules on Ru, Rh, Ir and NiAl, derived from measurements (three are those of functionals that match molecular beams, one of them RPBE), the mean absolute error was 0.41 eV (46% of the mean size) in rev-vdW-DF2, 0.50 (55%) in r²SCAN+rVV10, 0.35 (39%) in optB88-vdW and 0.16 (18%) in RPBE. On average rev-vdW-DF2 put the 7 from the gas 0.56 eV (77%) too low, the 5 splittings on the surface 0.29 eV (31%) too low and the 3 recombinations 0.28 eV (22%) too high. In rev-vdW-DF2, 29 differences between them of over 0.2 eV (0.87 on average) were 58% off, and 86% had the right sign. So rev-vdW-DF2 missed our pass mark (0.2 eV and 25%, with differences under 50% off and 85% right in sign). RPBE met it. Trends between faces are barely tested. No measured case had a halogen, a precursor or a large ligand, or was on Mo or a silicide.", "In all 26 whole reactions that were checked against tabulated enthalpies (of metal halides, carbonyls and RuO₄), all four methods put the way from the gaseous precursor to the film too far uphill, by a mean 1.6 to 1.9 eV a molecule (47% to 57% of the mean size). Their spread doesn't show this error, and how it's shared among the steps is unknown.", "A random 162 steps were searched again on PET-MAD alone, about three times as hard and from another seed. In rev-vdW-DF2 its top was over 0.1 eV lower (about 14% of a typical barrier) in 24, and that much higher in 11. Only 10 of the lower ones were converged saddles that lead to the products, and those were at most 0.5 eV lower.", "As a test of the program alone, VASP made r²SCAN+rVV10 single points on the same structures for 1099 steps of smaller fragments without spin. Its barriers differed from our DFT code's by a mean 0.004 eV (0.6% of their mean size), and by at most 0.03."], "outcome": "The top is a saddle that was converged on DFT's forces, with a negative curvature along its mode. DFT relaxations from its two sides gave the structures before and after it. Those could stop at 0.05 eV/Å, so either may be a shelf and no true minimum.", "top_above_the_reactants_eV": {"rev-vdW-DF2": 0.21, "r²SCAN+rVV10": 0.3, "optB88-vdW": 0.21, "RPBE": 0.16, "range": "0.14 eV, 64% of their mean size (0.09 eV without RPBE)"}, "reaction_energy_eV": {"rev-vdW-DF2": 0.13, "r²SCAN+rVV10": 0.2, "optB88-vdW": 0.13, "RPBE": -0.02, "range": "0.22 eV, 183% of their mean size (0.07 eV without RPBE)", "signs": "too near zero to tell"}, "rates": {"about": "By transition-state theory, at kT/h over the highest in free energy of the top and the two sides, with no tunnelling, diffusion or count of equivalent paths. Where two fragments meet, a constant is per site, and is to be multiplied by both coverages. The adsorbate's atoms vibrate harmonically on a rigid slab, with imaginary modes and those under 50 cm⁻¹ raised to that, which understates the entropy of what is loosely bound.", "°C": [200, 300, 400], "forward": {"rev-vdW-DF2_zero_point_change_to_the_top_eV": -0.02, "rev-vdW-DF2_prefactor_over_the_top_at_300_°C_per_s": "4.1e+12", "log10_rate_constant_per_s": {"rev-vdW-DF2": [10.5, 10.9, 11.2], "r²SCAN+rVV10": [9.5, 10.1, 10.5], "optB88-vdW": [10.6, 10.9, 11.2], "RPBE": [11.0, 11.3, 11.5], "range": [1.5, 1.2, 1.0], "range_without_RPBE": [1.1, 0.8, 0.7]}}, "backward": {"rev-vdW-DF2_zero_point_change_to_the_top_eV": 0.01, "rev-vdW-DF2_prefactor_over_the_top_at_300_°C_per_s": "6.4e+11", "log10_rate_constant_per_s": {"rev-vdW-DF2": [10.8, 11.0, 11.1], "r²SCAN+rVV10": [10.6, 10.8, 11.0], "optB88-vdW": [10.8, 11.0, 11.1], "RPBE": [9.8, 10.1, 10.4], "range": [1.0, 0.9, 0.7], "range_without_RPBE": [0.2, 0.2, 0.1]}}}, "in_rev-vdW-DF2": {"apart": {"Ni(tmeda)Cl*": "Ni to 4 Al; N to 1 Al; Cl to 1 Al", "Ni(tmeda)*": "Ni to 4 Al", "Cl*": "Cl to 2 Al"}, "along_the_path": {"before": {"eV_against_the_top_on_the_structures_mesh": -0.21, "parting_Ni1–Cl26_Å": 2.41, "bonded": "Ni to 4 Al; N to 1 Al; Cl to 1 Al"}, "top": {"eV_against_the_top_on_the_structures_mesh": 0.0, "parting_Ni1–Cl26_Å": 3.13, "bonded": "Ni to 4 Al; N to 1 Al; Cl to 2 Al"}, "after": {"eV_against_the_top_on_the_structures_mesh": -0.1, "parting_Ni1–Cl26_Å": 4.29, "bonded": "Ni to 4 Al; N to 1 Al; Cl to 1 Al"}}, "at_the_top": {"bonds_to_the_slab_Å": {"Ni1–Al(s)": [2.31, 2.41, 2.42, 2.43], "N17–Al(s)": [2.29], "Cl26–Al(s)": [2.37, 2.77]}, "own_bonds_Å": {"Ni1–N6": 2.05, "C2–N6": 1.48, "N6–C7": 1.48, "N6–C11": 1.49, "C11–C14": 1.53, "C14–N17": 1.5, "N17–C18": 1.49, "N17–C22": 1.49}, "bader_charge_e": -2.45, "bader_charges_e": {"Ni1": -1.53, "C2": 0.29, "N6": -0.94, "C7": 0.29, "C11": 0.29, "C14": 0.27, "N17": -1.07, "C18": 0.28, "C22": 0.28, "Cl26": -0.84}, "work_function_eV": {"clean": 3.88, "with_it": 3.02}, "largest_move_of_a_slab_atom_Å": 0.39, "wavenumbers_cm-1": "62i 49 65 77 82 125 129 140 146 167 196 202 211 213 247 263 283 292 308 310 331 343 439 445 465 490 517 786 803 844 959 972 995 1006 1055 1056 1077 1087 1120 1132 1170 1175 1213 1223 1262 1293 1331 1376 1386 1392 1409 1415 1417 1424 1425 1425 1431 1440 1444 1446 1451 1458 2860 2876 2880 2883 2899 2905 2920 2936 2977 2991 2997 3009 3015 3029 3037 3052", "structure_Å": "Ni1 0.00 0.00 1.47; C2 -0.22 -1.86 3.67; H3 -1.28 -1.59 3.66; H4 -0.05 -2.66 2.93; H5 0.05 -2.23 4.68; N6 0.60 -0.68 3.32; C7 0.38 0.38 4.33; H8 0.90 1.30 4.05; H9 -0.69 0.60 4.38; H10 0.73 0.04 5.33; C11 2.03 -1.11 3.29; H12 2.26 -1.64 4.23; H13 2.13 -1.83 2.46; C14 2.98 0.07 3.09; H15 3.15 0.56 4.07; H16 2.52 0.82 2.42; N17 4.32 -0.28 2.52; C18 5.22 0.84 2.88; H19 6.23 0.65 2.47; H20 5.28 0.94 3.98; H21 4.84 1.78 2.45; C22 4.86 -1.51 3.17; H23 5.88 -1.67 2.81; H24 4.86 -1.39 4.27; H25 4.26 -2.38 2.89; Cl26 -2.06 2.23 2.22; Al(s) -1.18 -1.54 0.03; Al(s) 0.97 1.64 0.00; Al(s) -1.68 1.15 0.14; Al(s) 1.43 -0.97 -0.06; Al(s) 4.38 -0.49 0.25; Al(s) -2.37 3.97 0.09"}}, "notes": ["Whatever has over nine atoms other than H is in a wider cell than the rest. Each energy is taken against its own cell's clean slab."], "run_times": ["a search for a fragment's poses with the learned potential PET-MAD (170 atoms): 2,505 s on 16 vCPUs (Intel Xeon).", "a search for a step's saddles with the learned potential PET-MAD, 2 runs (170 atoms): 1,322 to 2,758 s each on 16 vCPUs (AMD EPYC, Intel Xeon).", "rev-vdW-DF2 search for a saddle and its ends in our DFT code, with the learned potential PET-MAD choosing the steps, 4 runs (170 atoms): 518 to 2,423 s each on 16 vCPUs (AMD EPYC, Intel Xeon).", "rev-vdW-DF2 relaxation of a slab in our DFT code (144 atoms): 128 s on 16 vCPUs (Intel Xeon).", "a run of our DFT code that needed more memory, 2 runs (144 to 170 atoms): 572 to 712 s each on 16 vCPUs (Intel Xeon).", "rev-vdW-DF2 single point on a slab in our DFT code, with a search for lower electronic states, 2 runs (144 to 170 atoms): 515 to 650 s each on 32 vCPUs (AMD EPYC, Intel Xeon).", "r²SCAN+rVV10 single point on a slab in our DFT code, with a search for lower electronic states, 2 runs (144 to 170 atoms): 364 to 878 s each on 16 vCPUs (Intel Xeon).", "optB88-vdW single point on a slab in our DFT code, with a search for lower electronic states, 2 runs (144 to 170 atoms): 301 to 343 s each on 16 vCPUs (AMD EPYC, Intel Xeon).", "RPBE single point on a slab in our DFT code, with a search for lower electronic states, 2 runs (144 to 170 atoms): 96 to 268 s each on 16 vCPUs (AMD EPYC, Intel Xeon).", "rev-vdW-DF2 single point on a slab in our DFT code, with a search for lower electronic states (144 atoms): 91 s on 16 vCPUs (Intel Xeon).", "searches for saddles and their ends with a learned potential, and not DFT (170 atoms): 15 s on one shared H100.", "rev-vdW-DF2 force constants of an adsorbate by finite differences in our DFT code, 5 runs (170 atoms): 1,095 to 2,244 s each on 16 vCPUs (AMD EPYC, Intel Xeon)."]}